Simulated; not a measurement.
{"material": "amorphous Si₄₀La₃₇Al₂₃ oxide", "family": "silicate glasses and oxynitrides", "design": {"base": "Al", "second": "Si", "second_percent": 40, "third": "La", "third_percent": 37, "fourth": null, "fourth_percent": 0, "nitrogen": 0}, "nominal_atomic_percent": {"Al": 8.52, "La": 13.7, "O": 62.96, "Si": 14.81}, "method": "One cell of this glass, which learned potentials quenched from the melt and DFT then relaxed. One cell's values scatter about the glass's. Springs kept the hot anions from pairing. So fast a quench leaves more disorder than a real glass has, and the composition may really crystallise or unmix. VASP then calculated the cells in r²SCAN+rVV10 at one k-point, without spin. A cell counts as relaxed if no force is over 0.15 eV/Å. A learned potential proposes how the ions follow a strain or a field, and directions in which it slides are pinned. That can leave one cell's modulus a fifth too high. The moduli are Voigt's averages, an upper bound. Neighbours are counted within 1.32 times the cation's usual distance to its three nearest anions, and their means are over the cations. The mean bond length averages each kind of bond's median. The formation energy is from the elements' crystals and molecules, whose runs had their own cutoff and k-meshes, with no correction. The electrons' responses are plain r²SCAN's. The spectrum is of independent electrons on a finer mesh, with the empty bands raised by HSE06's shift. Tauc's line is fitted where α is 30,000 to 200,000 per cm, and no gap is given where it ends well below the cells' lowest transitions. The index is at 633 nm, from ε∞ in a finite field, with that spectrum's dispersion.", "check_against_measurements": {"summary": "Against measurements on dense films and bulk glasses of oxides and oxynitrides, this method's mean error, and its root-mean-square error in a change, were: density 1% low and 5% (45 cases); Young's modulus 18% low and 21% (29 cases); index 1% high and 3% (34 cases); dielectric constant κ 3% low and 37% (76 cases); Tauc gap 13% low and 23% (31 cases, and 1 with no value). Over amorphous materials of all sorts, they were 1% high and 2% for 50 bond lengths, and 1% high and 13% for 53 coordination numbers. No formation energy or thermal conductivity was compared.", "properties": {"density": {"bar": "met", "least_change_taken_as_resolved": "12%"}, "Young's modulus": {"bar": "missed, with an error in a change of 21% (23% among films), against a bar of 11% and 64% for predicting no change", "least_change_taken_as_resolved": "26%"}, "refractive index": {"bar": "missed, with an error in a change of 4.1% among films, against a bar of 3.5% and 19% for predicting no change", "least_change_taken_as_resolved": "7%"}, "dielectric constant κ": {"bar": "missed, with an error in a change of 37% (45% among films), against a bar of 15% and 90% for predicting no change", "least_change_taken_as_resolved": "45%"}, "Tauc gap": {"bar": "missed, with an error in a change of 23%, against a bar of 9% and 39% for predicting no change", "least_change_taken_as_resolved": "26%"}, "mean bond length": {"bar": "missed, with an error in a change of 2.7% among films, against a bar of 2% and 22% for predicting no change", "least_change_taken_as_resolved": "4%"}, "mean coordination number": {"bar": "missed, with an error in a change of 13% (15% among films), against a bar of 10% and 69% for predicting no change", "least_change_taken_as_resolved": "17%"}}}, "known_limit": "In the comparison with measurements, five of nine films with much La or Zr had a calculated κ of 1.6 to 1.8 times the measured one, though two of LaLuO₃ had a third too little. So a rise in κ that comes from adding either may not be real.", "atoms_in_the_cell": {"Al": 9, "La": 13, "O": 63, "Si": 15}, "density_g_per_cm3": 4.089, "youngs_modulus_gpa": 87.201, "mean_coordination": 5.108, "mean_bond_length_angstrom": 2.086, "formation_energy_ev_per_atom": -3.35, "static_dielectric_constant": 10.591, "refractive_index": 1.737, "tauc_gap_ev": 6.525, "bulk_modulus_gpa": 73.319, "shear_modulus_gpa": 33.493, "electronic_dielectric_constant": 2.967, "hse06_gap_between_levels_at_gamma_ev": 5.82, "failures": [], "structure_from_the_learned_potential": {"cubic_cell_side_angstrom": 11.237, "positions_angstrom": {"Al": [[0.897, 1.526, 6.369], [4.681, 4.652, 9.973], [3.58, 0.737, 6.354], [9.362, 10.987, 6.855], [4.938, 9.687, 9.552], [9.956, 4.187, 9.265], [7.401, 0.541, 9.008], [5.289, 2.994, 7.3], [2.099, 5.716, 0.348]], "La": [[2.165, 2.766, 9.477], [11.182, 8.811, 0.789], [8.041, 7.97, 6.199], [3.067, 7.729, 3.322], [7.838, 6.756, 10.987], [8.269, 3.55, 3.402], [6.727, 0.332, 5.229], [3.347, 0.392, 2.328], [4.804, 4.582, 1.932], [0.866, 3.602, 3.495], [1.346, 10.1, 8.051], [10.207, 1.521, 11.185], [3.166, 5.61, 6.606]], "O": [[0.574, 7.236, 2.423], [7.703, 6.993, 4.16], [0.728, 9.084, 5.732], [3.227, 4.474, 10.946], [3.609, 10.256, 6.818], [4.351, 3.677, 8.601], [7.677, 2.231, 0.861], [8.935, 0.039, 9.842], [11.175, 3.182, 10.035], [5.925, 9.35, 5.871], [6.202, 10.625, 8.947], [5.409, 8.949, 11.059], [10.152, 7.169, 6.036], [1.02, 7.43, 7.692], [1.212, 1.332, 2.609], [5.161, 1.286, 6.983], [2.014, 10.132, 0.709], [7.003, 2.092, 9.615], [3.656, 7.858, 5.788], [9.856, 6.654, 0.884], [8.544, 10.279, 5.52], [1.975, 9.799, 3.461], [4.819, 8.401, 8.192], [7.294, 7.281, 8.576], [7.403, 1.152, 3.165], [11.046, 9.487, 9.722], [0.736, 3.013, 5.588], [5.999, 4.084, 11.01], [1.432, 6.478, 5.19], [6.688, 10.836, 1.15], [9.491, 3.31, 7.858], [3.289, 3.526, 3.479], [8.605, 2.482, 5.394], [5.183, 6.288, 9.749], [10.478, 5.841, 9.077], [5.179, 6.591, 3.301], [7.112, 5.553, 1.955], [10.099, 2.09, 2.635], [1.737, 5.047, 8.424], [5.224, 1.786, 1.741], [5.385, 6.137, 7.066], [8.137, 1.016, 7.401], [4.216, 3.572, 5.958], [10.198, 5.012, 3.05], [1.797, 0.252, 5.434], [10.53, 11.023, 1.483], [10.897, 10.983, 4.086], [3.146, 1.208, 0.018], [1.387, 6.814, 10.36], [4.17, 1.29, 4.636], [8.578, 4.104, 10.461], [0.744, 4.941, 1.205], [3.185, 6.291, 1.563], [3.252, 10.298, 9.616], [8.829, 8.783, 10.692], [6.864, 8.138, 1.812], [9.166, 9.592, 7.951], [10.937, 0.444, 7.076], [6.937, 3.456, 7.174], [2.325, 1.459, 7.461], [1.076, 0.525, 9.948], [4.679, 9.58, 2.367], [5.86, 3.416, 3.921]], "Si": [[5.744, 6.943, 8.378], [1.035, 10.287, 4.638], [8.329, 2.703, 6.961], [10.951, 0.703, 2.759], [5.88, 9.388, 1.303], [4.429, 2.93, 4.476], [7.283, 3.147, 10.75], [0.794, 6.273, 8.925], [6.675, 1.127, 1.74], [10.882, 5.973, 1.936], [4.536, 8.952, 6.55], [9.444, 9.707, 9.544], [6.732, 6.854, 2.922], [2.371, 11.132, 10.747], [0.454, 7.431, 6.049]]}}, "structure_relaxed_by_dft": {"cubic_cell_side_angstrom": 11.219, "positions_angstrom": {"Al": [[0.891, 1.518, 6.378], [4.668, 4.656, 9.96], [3.582, 0.746, 6.347], [9.351, 10.959, 6.853], [4.918, 9.657, 9.524], [9.964, 4.18, 9.242], [7.375, 0.534, 8.992], [5.305, 2.99, 7.303], [2.098, 5.715, 0.352]], "La": [[2.187, 2.735, 9.484], [11.171, 8.808, 0.799], [8.048, 7.94, 6.19], [3.06, 7.725, 3.325], [7.83, 6.729, 10.961], [8.242, 3.557, 3.401], [6.72, 0.307, 5.214], [3.33, 0.396, 2.314], [4.795, 4.595, 1.923], [0.857, 3.626, 3.53], [1.347, 10.057, 8.018], [10.173, 1.534, 11.159], [3.181, 5.599, 6.611]], "O": [[0.562, 7.239, 2.427], [7.71, 6.998, 4.145], [0.71, 9.039, 5.698], [3.227, 4.465, 10.946], [3.619, 10.249, 6.805], [4.355, 3.667, 8.596], [7.655, 2.237, 0.853], [8.91, 0.032, 9.826], [11.182, 3.184, 10.027], [5.919, 9.312, 5.836], [6.197, 10.577, 8.918], [5.372, 8.923, 11.039], [10.14, 7.088, 6.032], [1.028, 7.412, 7.668], [1.217, 1.356, 2.662], [5.178, 1.287, 6.959], [2.011, 10.093, 0.703], [6.941, 2.075, 9.602], [3.627, 7.845, 5.783], [9.839, 6.634, 0.872], [8.538, 10.249, 5.514], [1.955, 9.792, 3.441], [4.813, 8.38, 8.162], [7.29, 7.264, 8.578], [7.371, 1.138, 3.152], [11.033, 9.459, 9.699], [0.704, 2.998, 5.592], [6.007, 4.12, 10.983], [1.448, 6.428, 5.173], [6.657, 10.832, 1.115], [9.515, 3.301, 7.828], [3.28, 3.576, 3.499], [8.581, 2.473, 5.381], [5.139, 6.295, 9.721], [10.466, 5.839, 9.062], [5.172, 6.59, 3.309], [7.098, 5.554, 1.946], [10.069, 2.108, 2.643], [1.748, 5.035, 8.421], [5.198, 1.811, 1.731], [5.405, 6.126, 7.036], [8.139, 1.016, 7.401], [4.237, 3.574, 5.963], [10.169, 5.018, 3.055], [1.789, 0.228, 5.461], [10.543, 11.037, 1.475], [10.867, 10.982, 4.096], [3.144, 1.184, 0.012], [1.394, 6.819, 10.348], [4.15, 1.305, 4.625], [8.576, 4.07, 10.413], [0.749, 4.941, 1.216], [3.182, 6.298, 1.563], [3.235, 10.257, 9.58], [8.814, 8.759, 10.683], [6.847, 8.143, 1.811], [9.148, 9.562, 7.937], [10.926, 0.421, 7.082], [6.951, 3.47, 7.192], [2.338, 1.486, 7.447], [1.068, 0.511, 9.922], [4.671, 9.587, 2.376], [5.855, 3.429, 3.905]], "Si": [[5.739, 6.932, 8.359], [1.022, 10.267, 4.633], [8.332, 2.696, 6.953], [10.929, 0.726, 2.77], [5.857, 9.381, 1.29], [4.427, 2.944, 4.474], [7.264, 3.144, 10.719], [0.802, 6.269, 8.914], [6.647, 1.138, 1.723], [10.861, 5.966, 1.934], [4.528, 8.935, 6.533], [9.428, 9.681, 9.531], [6.725, 6.858, 2.917], [2.359, 11.09, 10.717], [0.458, 7.386, 6.027]]}}, "run_times": ["melt and quench on the learned potential PET-MAD-S 1.6 (with VASP's single points, to correct its pressure), 6 runs (97 to 100 atoms): 5,724 to 6,327 s each on 4 vCPUs (AMD EPYC, Intel Xeon).", "r²SCAN+rVV10 relaxation in VASP, 6 runs (97 to 100 atoms): 362 to 1,208 s each on 16 vCPUs (AMD EPYC).", "r²SCAN response to a field in VASP, 4 runs (97 to 100 atoms): 1,302 to 3,012 s each on 16 vCPUs (AMD EPYC, Intel Xeon).", "r²SCAN+rVV10 force constants in VASP, 4 runs (97 to 100 atoms): 553 to 1,415 s each on 16 vCPUs (AMD EPYC, Intel Xeon).", "r²SCAN+rVV10 elastic constants in VASP, 6 runs (97 to 100 atoms): 1,066 to 1,829 s each on 16 vCPUs (AMD EPYC, Intel Xeon).", "HSE06 levels in VASP, 4 runs (97 to 100 atoms): 196 to 340 s each on 16 vCPUs (AMD EPYC, Intel Xeon).", "r²SCAN optical spectrum in VASP, 4 runs (97 to 100 atoms): 609 to 1,158 s each on 16 vCPUs (AMD EPYC, Intel Xeon).", "r²SCAN response to a field in VASP (again, by damped steps, as the Born charges had missed their sum rule), 2 runs (97 to 100 atoms): 1,228 to 2,667 s each on 16 vCPUs (AMD EPYC, Intel Xeon)."]}